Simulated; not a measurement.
{"material": "amorphous B₀.₉Hf₀.₁O₀.₉₄N₀.₄ on 4H-SiC", "family": "amorphous insulators on GaN and silicon carbide", "design": {"channel": "4H-SiC", "host": "B", "guest": "Hf", "share": 0.1, "nitrogen": 0.3}, "what": "band alignment of amorphous B₀.₉Hf₀.₁O₀.₉₄N₀.₄ on 4H-SiC(0001)", "method": "The line-up is the mean of 10 stacks in r²SCAN, and the insulator's edges are the median of 6 vibrating cells in dielectric-dependent PBE0. All were quenched with the learned potential PET-MAD. The channel's edges are HSE06's, with spin–orbit coupling. The code is our DFT code, but for the channel's lattice and spin–orbit shift and the permittivity, which are VASP's. The interfaces are abrupt, with no interlayer. A stack has a gap if r²SCAN gives it over 0.3 eV at its one k-point. The others are averaged in, and the barriers are unsound if they are the majority. The optical permittivity is from r²SCAN in VASP.", "check_against_measurements": {"summary": "Barriers for holes were compared with 18 photoemission values from three groups, mostly of simple oxides on GaN. A change of insulator within one group's values was 0.63 eV off, against 1.03 eV for predicting no change, but among the metal oxides alone it was hardly better than predicting no change. Barriers for electrons failed the same check (1.6 eV off, no better than no change), and oxynitrides, the interface's own dipole and the other properties are unchecked.", "properties": {"barrier for holes": {"bar": "missed, with an error in a change of 0.63 eV, where 0.5 was allowed and predicting no change gives 1.03", "least_change_taken_as_resolved": "0.65 eV"}}, "failed": {"barrier for electrons": "an error in a change of 1.63 eV, against a bar of 0.50 and 1.60 for predicting no change"}}, "known_limit": "Against 12 measured cases on GaN and SiC, ten of this method's conduction edges were within about 0.8 eV, as often high as low. MgO's was about 3 eV too low, and that of an oxide of Al and Ti 1.5 eV too high. So a change in the barrier for electrons between insulators was no better than predicting none.", "caveats": ["By our own rule, a cell is partly crystallised if its cations' strongest Bragg peak is over half a perfect crystal's. Glassy ones have 0.15 to 0.4 of it, and some lie between.", "The hybrid's gaps of these glasses can miss those of real films by about 2 eV either way. Silica's is 9.9 eV against a measured 8.9 (Afanas'ev and Stesmans, 2000), and MgO's barriers on GaN are 2.3 eV for holes and 0.1 for electrons, against a measured 1.2 and 2.8 (Supardan and colleagues, 2019)."], "percent_of_stacks_with_a_gap": 100.0, "channel_gap_ev": 3.137, "values": {"electron_barrier_ev": 2.443, "hole_barrier_ev": 1.683, "insulator_gap_ev": 7.262, "density_g_cm3": 2.717, "optical_permittivity": 2.616}, "standard_errors_of_sampling": {"electron_barrier_ev": 0.181, "hole_barrier_ev": 0.165, "insulator_gap_ev": 0.133, "density_g_cm3": 0.054, "optical_permittivity": 0.046}, "partly_crystallised_but_counted_with_the_rest": {"stacks": "0 of 10", "cells_of_the_glass": "0 of 6"}, "definitions": "The barrier for holes is the channel's valence edge less the insulator's, and that for electrons is the insulator's conduction edge less the channel's. By our own rule, the glass's valence edge passes over one filled level for every 20 anions, which in oxides usually puts it 0.2 to 0.7 eV under the highest, and with nitrogen can put it further. Its conduction edge passes over up to as many empty levels that are spread over fewer than ten atoms.", "run_times": ["r²SCAN and HSE06 on the channel's crystal in our DFT code (8 atoms): 8 s on 16 vCPUs (Intel Xeon).", "melt, quench and vibrations of the glass with PET-MAD, 6 runs (134 atoms): 1,932 to 4,497 s each on 4 vCPUs (AMD EPYC, Intel Xeon).", "r²SCAN relaxation of the glass in our DFT code, 6 runs (134 atoms): 381 to 824 s each on 16 vCPUs (AMD EPYC, Intel Xeon).", "levels of the glass in our DFT code, once with HSE06 and twice with dielectric-dependent PBE0, 6 runs (134 atoms): 260 to 467 s each on 16 vCPUs (AMD EPYC).", "melt and quench of the insulator on the channel with PET-MAD, 10 runs (305 atoms): 695 to 1,688 s each on 16 vCPUs (AMD EPYC, Intel Xeon).", "r²SCAN relaxation of the stack in our DFT code, 10 runs (401 atoms): 182 to 498 s each on 16 vCPUs (AMD EPYC, Intel Xeon)."]}